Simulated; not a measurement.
{"subject": "A step of wet etching: the Si–C bond of Si(OH)₃–CH₂SiH₃, attacked in water by F⁻, with 6 further water molecules", "context": "The cluster is a free molecule that stands for one site of SiC or SiCO, with no lattice to hold it. The etchant is met in ammonium fluoride and buffered HF. Clusters and etchants are crossed systematically, so this needn't be a workable etch, and one step's rate isn't a film's etch rate.", "cluster_smiles": "O[Si:1](O)(O)[CH2:2][SiH3]", "etchant_smiles": "[F-:3]", "numbered_atoms": "1 is the centre, 2 leaves it, and 3 or an atom like it attacks. Protons on N, O, S and halogens are free to move, so the names are of the starting forms.", "total_charge": -1, "method": {"search": "A learned potential (OrbMol-v2), with a correction for the solvent that we fitted to DFT, searched at random for the complexes, intermediates and saddles, with protons passing directly or by way of the other molecules. It kept only paths on which the named etchant breaks the named bond, though a water may bind the centre too, and which leave the cluster's other bonds whole. So an attack by another of the molecules, on another bond or on a capping group may be faster. Most of that search ran on a quicker network that we taught to copy the potential, which then refined the lowest. All structures are closed shells, so no path by way of radicals, or of the solid's own electrons and holes, was searched.", "structures_and_vibrations": "B3LYP-D4 in PySCF, in a C-PCM continuum of water with SMD's radii (but at least 2 Å for metals), then converged the lowest candidates, followed each saddle downhill to both its ends by relaxations in short steps, and gave the vibrations, by differences of its forces. Its basis is def2-SVP on H to F, and def2-TZVP on heavier atoms without the main groups' f functions, with diffuse functions on N, chalcogens and halogens. Every structure, vibration and energy here is from DFT or beyond. ", "energies": "Final energies are single points by PySCF, in the def2-TZVPD basis with density fitting, in SMD's continuum of water at 25 °C, with SMD18's radii for Br and I and at least 2 Å for each metal. Elements past Kr have def2's scalar-relativistic core potentials, and there is no other relativity, no spin–orbit coupling and no counterpoise correction. The second continuum is C-PCM, with 1.2 times the van der Waals radii (1.32 Å for H, and at least 2.4 Å for metals) and no surface tensions. The values in a vacuum are on the same structures. There most ions with two or more negative charges don't bind their last electrons, which only the basis holds in. CCSD(T) is a composite estimate of its basis limit in a vacuum, with ωB97M-V's solvation energy added: Hartree–Fock in quadruple zeta, MP2's correlation extrapolated from triple and quadruple zeta (both by PySCF), and Psi4's DLPNO-CCSD(T) less its local MP2 in triple zeta, with its normal cut-offs, but for a tight one on pairs and looser ones on triples. The bases are jun-cc-pV(n+d)Z for H, B to F and Al to Cl, cc-pwCVnZ for the d block, and aug-cc-pwCVnZ less its highest diffuse shell for the heavier p block, with core potentials from Cu on. The d block's outer cores and the heavier p block's d shells are correlated, and other cores are frozen. On 14 small reactions of ours, the local approximation was 0.014 eV (0.6% of their mean size) from canonical CCSD(T) on average, and at most 0.04 eV (3%), and bound every complex a little too weakly.", "charges_and_bond_orders": "Charges, Wiberg's bond orders (both in intrinsic atomic orbitals) and frontier levels are ωB97M-V's in SMD. Atoms are numbered by their lines in that point's own structure, and angles are in degrees.", "free_energies": "A free energy adds to each method's energy the zero-point and thermal terms of a rigid rotor and harmonic oscillator, with Grimme's free-rotor entropy for soft modes, at 1 mol/L. Each state is the lowest arrangement that was found for it, with no symmetry number or entropy of conformers, so values are for one bond. Changes of conformer and of hydrogen bonds, the moves of protons away from an intermediate's centre or within the reactants' and products' complexes, and a metal's uptake of water are all taken to be fast.", "barriers_and_rates": "The barrier is the largest rise in free energy along the path, from the separate reactants, their complex, or any intermediate that is reached before that rise's top. B3LYP-D4, with estimated thermal terms, judges which minima off the path are so reached. But where such a minimum seemed deep enough to raise the barrier, and its way in lay within about 30 kJ/mol of that top, ωB97M-V at 25 °C settles it for all methods. Every method's barrier is along the path that is lowest by ωB97M-V, which needn't be its own lowest. Rates are Eyring's, with no tunnelling or recrossing. The continuum is that of pure water at 25 °C at every temperature, which is a rough stand-in for a hot or concentrated bath, and its own entropy is counted in the energy. Bringing molecules together costs a gas's entropy here, so a barrier from the separate reactants probably grows too fast with temperature, by roughly 15 kJ/mol in 100 K, and these rates give no reliable activation energy."}, "known_errors": "These calculations missed their check against measurements, in every method. On 31 measured rates of molecules in water, ωB97M-V's barriers are 13 kJ/mol (17%) off on average, which is over a hundredfold in rate. It orders 49 of 53 clearly different pairs of molecules' rates rightly, but its differences are about as far off as the measured ones are large. Against 19 etch rates of Si, Ge and their compounds, each taken as one site's barrier, it's 27 kJ/mol (30%) off, and orders only 16 of 21 clear pairs rightly, so it doesn't predict selectivities. Its 22 activation energies are 30 kJ/mol (51%) too low on average. No molecule tested an oxidation, fluoride's attack on Si, or any bond of Si or Ge but Si–O, and nothing tested HfO₂, ZrO₂, a low-k film or any III–V compound but AlN. In our own tests, three new searches in place of the one, with an earlier and less thorough way of following them up, moved 102 barriers by 4 kJ/mol (6%) on average, 13 of them by over 10, and by at most 26. Converging and vibrating the structures again in a triple-zeta basis on every atom moved 21 smaller cases' barriers by 1.2 kJ/mol (1.4%) on average, and by at most 4. The forces leave out the grid's response. Adding it, on a finer grid, moved 34 structures' free energies by 0.3 kJ/mol on average (0.4% of a typical barrier), and by at most 3.", "separate_reactants": {"about": "The zero of every level is the cluster alone at 1 mol/L, and the etchant together with its waters at 1 mol/L, each in the continuum. The etchant's waters are arranged as in a further search, for forms with fewer hydrogen bonds, whose softer vibrations lower the free energy. ", "cluster": {"centre": "Si2", "centre's_charge": 1.86, "centre's_neighbours": [{"atoms": "Si2–C5", "group": "CH₂(Si), which leaves", "length_ang": 1.842, "bond_order": 0.78, "charge": -1.14}, {"atoms": "Si2–O1", "group": "OH", "length_ang": 1.65, "bond_order": 0.75, "charge": -0.92, "hydrogen_bonds_accepted": 0, "angle_from_the_leaving_atom": 107}, {"atoms": "Si2–O3", "group": "OH", "length_ang": 1.645, "bond_order": 0.75, "charge": -0.92, "hydrogen_bonds_accepted": 0, "angle_from_the_leaving_atom": 108}, {"atoms": "Si2–O4", "group": "OH", "length_ang": 1.652, "bond_order": 0.75, "charge": -0.91, "hydrogen_bonds_accepted": 0, "angle_from_the_leaving_atom": 115}], "highest_filled_eV": -10.857, "lowest_empty_eV": 0.716}, "etchant_with_its_waters": {"molecules": "F⁻ + 6 H₂O", "highest_filled_eV": -11.14, "imaginary_modes_counted_as_real_per_cm": ["4i"]}}, "mechanism": "associative: the centre takes a new group, and the bond breaks afterwards", "lowest_path_found": [{"point": "the reactants' complex", "molecules": "Si₂CH₈O₃ + F⁻ + 6 H₂O", "free_energy_at_25_C_kJ_per_mol": {"ωB97M-V": 16.5, "PBE0-D3(BJ)": 8.4, "r²SCAN-D4": 2.8, "LC-ωPBE-D3(BJ)": 23.1, "ωB97M-V in C-PCM": 3.3}, "energy_without_thermal_terms_by_ωB97M-V_kJ_per_mol": -76.2, "centre": "Si2", "centre's_charge": 1.82, "centre's_neighbours": [{"atoms": "Si2–C5", "group": "CH₂(Si), which leaves", "length_ang": 1.847, "bond_order": 0.78, "charge": -1.13}, {"atoms": "Si2–O1", "group": "OH", "length_ang": 1.656, "bond_order": 0.72, "charge": -0.92, "hydrogen_bonds_accepted": 1, "angle_from_the_leaving_atom": 112}, {"atoms": "Si2–O3", "group": "OH", "length_ang": 1.644, "bond_order": 0.77, "charge": -0.94, "hydrogen_bonds_accepted": 0, "angle_from_the_leaving_atom": 109}, {"atoms": "Si2–O4", "group": "OH", "length_ang": 1.647, "bond_order": 0.76, "charge": -0.92, "hydrogen_bonds_accepted": 1, "angle_from_the_leaving_atom": 109}]}, {"point": "saddle 1", "what": "Between the two ends of its descents, Si2–F7 forms.", "unstable_mode_per_cm": "155i", "that_mode_mostly_changes": ["Si2–F7"], "free_energy_at_25_C_kJ_per_mol": {"ωB97M-V": 63.0, "PBE0-D3(BJ)": 63.6, "r²SCAN-D4": 56.0, "LC-ωPBE-D3(BJ)": 72.7, "ωB97M-V in C-PCM": 53.3}, "energy_without_thermal_terms_by_ωB97M-V_kJ_per_mol": -32.0, "centre": "Si2", "centre's_charge": 1.8, "centre's_neighbours": [{"atoms": "Si2–C5", "group": "CH₂(Si), which leaves", "length_ang": 1.861, "bond_order": 0.77, "charge": -1.12}, {"atoms": "Si2–O1", "group": "OH", "length_ang": 1.704, "bond_order": 0.64, "charge": -0.9, "hydrogen_bonds_accepted": 1, "angle_from_the_leaving_atom": 103}, {"atoms": "Si2–O3", "group": "OH", "length_ang": 1.672, "bond_order": 0.71, "charge": -0.87, "hydrogen_bonds_accepted": 1, "angle_from_the_leaving_atom": 117}, {"atoms": "Si2–O4", "group": "OH", "length_ang": 1.662, "bond_order": 0.72, "charge": -0.88, "hydrogen_bonds_accepted": 1, "angle_from_the_leaving_atom": 118}, {"atoms": "Si2–F7", "group": "F", "length_ang": 2.227, "bond_order": 0.21, "charge": -0.68, "hydrogen_bonds_accepted": 2, "angle_from_the_leaving_atom": 85}]}, {"point": "intermediate 1", "what": "an adduct", "molecules": "Si₂CH₈O₃F⁻ + 6 H₂O", "free_energy_at_25_C_kJ_per_mol": {"ωB97M-V": 50.6, "PBE0-D3(BJ)": 51.4, "r²SCAN-D4": 42.7, "LC-ωPBE-D3(BJ)": 61.2, "ωB97M-V in C-PCM": 36.6}, "energy_without_thermal_terms_by_ωB97M-V_kJ_per_mol": -47.8, "centre": "Si2", "centre's_charge": 1.8, "centre's_neighbours": [{"atoms": "Si2–C5", "group": "CH₂(Si), which leaves", "length_ang": 1.882, "bond_order": 0.73, "charge": -1.11}, {"atoms": "Si2–O1", "group": "OH", "length_ang": 1.689, "bond_order": 0.68, "charge": -0.88, "hydrogen_bonds_accepted": 1, "angle_from_the_leaving_atom": 118}, {"atoms": "Si2–O3", "group": "OH", "length_ang": 1.702, "bond_order": 0.68, "charge": -0.88, "hydrogen_bonds_accepted": 1, "angle_from_the_leaving_atom": 118}, {"atoms": "Si2–O4", "group": "OH", "length_ang": 1.76, "bond_order": 0.56, "charge": -0.91, "hydrogen_bonds_accepted": 1, "angle_from_the_leaving_atom": 97}, {"atoms": "Si2–F7", "group": "F", "length_ang": 1.822, "bond_order": 0.41, "charge": -0.65, "hydrogen_bonds_accepted": 1, "angle_from_the_leaving_atom": 90}]}, {"point": "saddle 2", "what": "Between the two ends of its descents, Si2–C5 breaks and H14 moves from O1 to C5.", "unstable_mode_per_cm": "374i", "that_mode_mostly_changes": ["C5–H14"], "free_energy_at_25_C_kJ_per_mol": {"ωB97M-V": 148.7, "PBE0-D3(BJ)": 141.9, "r²SCAN-D4": 135.5, "LC-ωPBE-D3(BJ)": 166.6, "ωB97M-V in C-PCM": 135.6}, "energy_without_thermal_terms_by_ωB97M-V_kJ_per_mol": 71.0, "centre": "Si2", "centre's_charge": 1.95, "centre's_neighbours": [{"atoms": "Si2–C5", "group": "CH₂(Si), which leaves", "length_ang": 2.772, "bond_order": 0.15, "charge": -1.22}, {"atoms": "Si2–O1", "group": "OH", "length_ang": 1.646, "bond_order": 0.72, "charge": -0.91, "hydrogen_bonds_accepted": 2, "angle_from_the_leaving_atom": 72}, {"atoms": "Si2–O3", "group": "OH", "length_ang": 1.638, "bond_order": 0.76, "charge": -0.9, "hydrogen_bonds_accepted": 0, "angle_from_the_leaving_atom": 84}, {"atoms": "Si2–O4", "group": "OH", "length_ang": 1.646, "bond_order": 0.73, "charge": -0.88, "hydrogen_bonds_accepted": 1, "angle_from_the_leaving_atom": 85}, {"atoms": "Si2–F7", "group": "F", "length_ang": 1.632, "bond_order": 0.58, "charge": -0.59, "hydrogen_bonds_accepted": 1, "angle_from_the_leaving_atom": 173}], "other_changing_bonds": [{"atoms": "O1–H14", "length_ang": 1.037, "bond_order": 0.64}, {"atoms": "C5–H14", "length_ang": 1.807, "bond_order": 0.17}], "other_imaginary_modes_counted_as_real_per_cm": ["37i"]}, {"point": "the products' complex", "molecules": "SiH₂O₃F⁻ + SiCH₆ + 6 H₂O", "free_energy_at_25_C_kJ_per_mol": {"ωB97M-V": -48.0, "PBE0-D3(BJ)": -50.7, "r²SCAN-D4": -62.3, "LC-ωPBE-D3(BJ)": -39.1, "ωB97M-V in C-PCM": -60.2}, "energy_without_thermal_terms_by_ωB97M-V_kJ_per_mol": -127.3, "centre": "Si2", "centre's_charge": 1.92, "centre's_neighbours": [{"atoms": "Si2–C5", "group": "CH₃(Si), which leaves", "length_ang": 4.244, "bond_order": 0, "charge": -0.88}, {"atoms": "Si2–O1", "group": "O", "length_ang": 1.585, "bond_order": 0.93, "charge": -1.05, "hydrogen_bonds_accepted": 3}, {"atoms": "Si2–O3", "group": "OH", "length_ang": 1.635, "bond_order": 0.75, "charge": -0.95, "hydrogen_bonds_accepted": 0}, {"atoms": "Si2–O4", "group": "OH", "length_ang": 1.641, "bond_order": 0.75, "charge": -0.95, "hydrogen_bonds_accepted": 0}, {"atoms": "Si2–F7", "group": "F", "length_ang": 1.637, "bond_order": 0.57, "charge": -0.61, "hydrogen_bonds_accepted": 0}]}], "barrier": {"at_25_C_kJ_per_mol": {"ωB97M-V": 148.7, "PBE0-D3(BJ)": 141.9, "r²SCAN-D4": 135.5, "LC-ωPBE-D3(BJ)": 166.6, "ωB97M-V in C-PCM": 135.6}, "range_over_the_methods_kJ_per_mol": 31.1, "that_range_as_percent_of_ωB97M-V's_barrier": 21, "by_ωB97M-V_it_runs": "from the separate reactants to saddle 2", "its_parts_by_ωB97M-V_kJ_per_mol": {"energy_in_a_vacuum": -45.4, "the_continuum": 116.4, "zero_point_energy": 10.3, "thermal_enthalpy": -7.7, "minus_T_times_entropy": 75.1}, "the_same_rise_by_the_structures'_B3LYP-D4_kJ_per_mol": 166.2}, "rates": [{"celsius": 25, "barrier_by_ωB97M-V_kJ_per_mol": 148.7, "log10_of_the_rate_per_second_with_1_mol_per_L_of_etchant": {"ωB97M-V": -13.3, "PBE0-D3(BJ)": -12.1, "r²SCAN-D4": -11.0, "LC-ωPBE-D3(BJ)": -16.4, "ωB97M-V in C-PCM": -11.0}, "log10_of_the_dilute_rate_constant_from_the_separate_reactants_by_ωB97M-V_L_per_mol_s": -13.3}, {"celsius": 80, "barrier_by_ωB97M-V_kJ_per_mol": 162.0, "log10_of_the_rate_per_second_with_1_mol_per_L_of_etchant": {"ωB97M-V": -11.1, "PBE0-D3(BJ)": -10.1, "r²SCAN-D4": -9.2, "LC-ωPBE-D3(BJ)": -13.8, "ωB97M-V in C-PCM": -9.2}}], "net_reaction": {"about": "That bond's reaction with the neutral reagent, between separate molecules in the continuum with no explicit water, each at 1 mol/L but for water, which is pure. Against eight measured equilibria, ωB97M-V's net reactions are 28 kJ/mol (109%) too favourable for the four in which HF replaces a borate's OH, and 6 (47%) off on average for the rest. Against the NBS tables (Wagman et al., J. Phys. Chem. Ref. Data 11, Suppl. 2, 1982), ωB97M-V in SMD hydrates a lone HF 14 kJ/mol (43%) too weakly, and a water 4 kJ/mol (16%) too strongly, which by itself makes the side with HF too high.", "smiles": "F + O[Si](O)(O)C[SiH3] >> C[SiH3] + O[Si](O)(O)F", "free_energy_at_25_C_kJ_per_mol": {"ωB97M-V": -129.9, "PBE0-D3(BJ)": -123.0, "r²SCAN-D4": -136.6, "LC-ωPBE-D3(BJ)": -122.5, "CCSD(T)": -131.2, "ωB97M-V in C-PCM": -133.5}, "energy_without_thermal_terms_by_ωB97M-V_kJ_per_mol": -122.9}, "other_saddles_or_held_points": {"about": "These are the structures' own B3LYP-D4 energies, with no thermal terms, above the reactants' complex. None is on the paths above.", "list": [{"between": ["intermediate 1", "an adduct"], "is_a_saddle": true, "energy_kJ_per_mol": 119.1, "changing_bonds_ang": ["O–H 1.06", "O–H 1.45", "O–H 1.21", "O–H 1.21"]}, {"between": ["the reactants' complex", "a side reaction's product"], "is_a_saddle": true, "energy_kJ_per_mol": 128.2, "changing_bonds_ang": ["Si–O 1.82", "Si–F 2.37"]}, {"between": ["the reactants' complex", "an adduct"], "is_a_saddle": true, "energy_kJ_per_mol": 141.2, "changing_bonds_ang": ["Si–F 2.43", "O–H 1.05", "O–H 1.46", "O–H 1.04", "O–H 1.50"]}]}, "starts_in_the_search": 7311, "series": ["Si–CH₂SiH₃, with OH or F on the centre, in which what changes is the number of F groups on the centre", "Si(OH)₃ bound to a bridging C, in which what changes is the group that leaves", "Si(OH)–CH₂SiH₃, with OH or CH₂SiH₃ on the centre, in which what changes is the number of CH₂SiH₃ groups on the centre", "Si(OH)₃ bound to SiH₃ through a bridge, in which what changes is the bridge", "Si(OH)₃–CH₂SiH₃ with each etchant"], "structures_ang": {"the separate cluster": ["O -1.089 -1.054 -1.231", "Si 0.405 -0.538 -0.759", "O 1.176 -1.625 0.206", "O 1.382 -0.367 -2.080", "C 0.154 1.007 0.211", "Si -0.851 0.900 1.792", "H -1.162 -1.797 -1.848", "H 1.518 -2.446 -0.178", "H 1.048 0.132 -2.840", "H -0.332 1.747 -0.449", "H 1.149 1.413 0.467", "H -0.219 -0.029 2.763", "H -0.950 2.239 2.430", "H -2.228 0.418 1.516"], "the reactants' complex": ["O 0.738 -0.353 -1.178", "Si -0.181 -1.371 -0.250", "O -1.624 -1.557 -1.014", "O -0.376 -0.707 1.245", "C 0.610 -3.030 -0.070", "Si 0.926 -4.011 -1.634", "F -1.594 1.561 1.295", "O -0.020 3.096 -0.228", "O -0.192 2.435 3.350", "O 2.210 1.484 0.113", "O -0.621 1.609 -2.560", "O -2.839 0.897 -0.983", "O 1.713 0.497 2.684", "H 1.356 0.273 -0.703", "H -2.180 -0.735 -1.057", "H -0.862 0.172 1.290", "H 1.580 -2.890 0.441", "H -0.015 -3.648 0.600", "H -0.347 -4.328 -2.334", "H 1.793 -3.255 -2.575", "H 1.605 -5.296 -1.320", "H -0.621 2.569 0.353", "H -0.220 2.763 -1.128", "H -0.792 2.128 2.621", "H -0.673 2.251 4.170", "H 1.490 2.156 0.029", "H 2.151 1.185 1.052", "H -0.095 0.844 -2.225", "H -0.430 1.680 -3.507", "H -2.473 1.201 -0.117", "H -2.219 1.268 -1.646", "H 1.134 1.215 3.033", "H 1.067 -0.103 2.251"], "saddle 1": ["O -1.897 -0.550 1.121", "Si -0.889 -0.753 -0.237", "O 0.245 -1.740 0.495", "O -0.592 0.874 -0.394", "C -2.017 -1.556 -1.481", "Si -3.022 -0.364 -2.512", "F 0.643 -0.897 -1.847", "O -0.814 0.835 3.282", "O 1.309 -0.973 2.934", "O 0.621 2.484 1.515", "O 0.692 1.480 -2.855", "O 3.131 -0.296 -0.958", "O 2.876 0.825 1.636", "H -2.271 -1.367 1.479", "H 0.949 -1.997 -0.121", "H -0.124 1.170 -1.202", "H -2.731 -2.195 -0.932", "H -1.447 -2.202 -2.165", "H -3.816 0.554 -1.654", "H -3.977 -1.094 -3.391", "H -2.152 0.464 -3.386", "H -1.278 0.356 2.556", "H -0.321 1.537 2.799", "H 0.947 -1.343 2.096", "H 0.594 -0.361 3.226", "H 0.156 1.966 0.819", "H 1.492 2.033 1.583", "H 0.773 0.510 -2.659", "H 1.582 1.836 -2.715", "H 3.025 0.095 -0.065", "H 2.219 -0.506 -1.261", "H 2.401 0.148 2.189", "H 3.697 1.027 2.108"], "intermediate 1": ["O 0.771 0.028 0.527", "Si -0.706 0.848 0.536", "O -1.911 0.592 -0.639", "O 0.042 2.093 -0.459", "C -1.111 1.949 2.007", "Si 0.254 2.010 3.276", "F -1.414 -0.585 1.411", "O -1.166 0.029 -3.223", "O 2.227 -0.839 -1.568", "O -1.087 -2.980 0.125", "O 1.218 1.469 -2.830", "O -0.002 -2.348 -2.343", "O 1.213 -2.543 1.603", "H -1.505 0.258 -2.324", "H -2.553 -0.082 -0.372", "H -0.562 2.820 -0.661", "H -2.022 1.598 2.518", "H -1.291 2.985 1.672", "H 1.516 2.546 2.699", "H -0.104 2.885 4.429", "H 0.548 0.660 3.828", "H -0.478 -1.570 -2.722", "H -0.326 0.541 -3.269", "H 3.105 -1.109 -1.260", "H 1.757 -0.477 -0.770", "H 0.424 -2.880 1.114", "H -1.344 -2.125 0.531", "H 1.763 0.696 -2.578", "H 0.809 1.738 -1.964", "H -0.744 -2.743 -0.772", "H 0.870 -1.970 -2.095", "H 0.806 -0.810 1.034", "H 1.004 -2.685 2.539"], "saddle 2": ["O -0.591 1.193 -0.120", "Si -1.815 0.167 0.276", "O -3.227 0.825 0.783", "O -1.415 -1.286 0.938", "C -0.788 1.248 2.613", "Si 0.879 0.806 3.207", "F -2.293 -0.359 -1.193", "O 2.086 0.442 -0.771", "O 1.246 0.288 -3.395", "O 2.435 -2.010 0.470", "O -0.571 2.305 -2.677", "O -0.501 -1.796 -2.998", "O 0.151 -3.060 -0.609", "H -0.401 1.467 0.862", "H -3.179 1.277 1.639", "H -0.457 -2.542 -0.040", "H -1.019 2.315 2.790", "H -1.549 0.651 3.150", "H 1.950 1.574 2.498", "H 1.220 0.969 4.665", "H 1.172 -0.642 2.937", "H 1.172 0.677 -0.511", "H 2.253 -0.424 -0.328", "H 1.684 0.269 -2.510", "H 0.615 1.038 -3.299", "H 1.635 -2.446 0.077", "H -1.246 -1.338 -2.574", "H -0.575 2.023 -1.734", "H -0.191 3.196 -2.670", "H 0.149 -1.070 -3.184", "H -1.024 -1.253 1.824", "H 2.188 -1.830 1.391", "H 0.007 -2.671 -1.505"], "the products' complex": ["O 0.290 -0.794 -0.781", "Si 0.552 -1.762 0.446", "O 1.471 -1.162 1.658", "O 1.194 -3.224 0.064", "C -0.586 1.979 2.095", "Si -1.856 0.927 2.971", "F -0.875 -2.107 1.172", "O 1.695 1.428 -1.197", "O 0.340 -4.273 -2.303", "O -0.619 3.049 -1.374", "O 2.781 1.180 1.262", "O 0.107 -1.728 -3.235", "O -1.908 0.653 -1.066", "H 1.193 0.573 -1.070", "H 1.947 -0.301 1.523", "H -2.431 0.592 -0.252", "H -0.089 1.404 1.301", "H -1.066 2.857 1.635", "H -2.605 1.727 3.978", "H -2.849 0.385 2.002", "H -1.229 -0.218 3.680", "H 0.184 2.332 2.800", "H 0.983 2.100 -1.279", "H -0.546 -4.664 -2.258", "H 0.217 -3.398 -2.754", "H -0.797 3.353 -2.276", "H 0.203 -1.340 -2.312", "H 2.409 1.399 0.364", "H 2.398 1.840 1.859", "H 0.900 -1.447 -3.714", "H 0.864 -3.658 -0.763", "H -1.163 2.227 -1.268", "H -1.106 0.071 -0.908"]}, "run_times": ["search by a learned potential (OrbMol-v2) plus a model of solvation (33 atoms): 1,459 s on 32 vCPUs (AMD EPYC).", "convergence of saddles, with the descents to their ends, by B3LYP-D4 in C-PCM water, in PySCF, 8 runs (33 atoms): 95 to 1,311 s each on 16 vCPUs (AMD EPYC, Intel Xeon).", "relaxation of the lowest candidates by B3LYP-D4 in C-PCM water, in PySCF, 3 runs (33 atoms): 612 to 763 s each on 16 vCPUs (AMD EPYC, Intel Xeon).", "vibrations by B3LYP-D4 in C-PCM water, in PySCF, 5 runs (33 atoms): 811 to 1,035 s each on 32 vCPUs (AMD EPYC).", "def2-TZVPD single points in PySCF, in four functionals in SMD water, and in ωB97M-V also in C-PCM and a vacuum, 7 runs (33 atoms): 712 to 1,009 s each on 8 vCPUs (AMD EPYC, Intel Xeon).", "search by a learned potential (OrbMol-v2) plus a model of solvation, 2 runs (14 to 19 atoms): 36 to 645 s each on 16 vCPUs (AMD EPYC).", "relaxation of the lowest candidates by B3LYP-D4 in C-PCM water, in PySCF, 5 runs (2 to 19 atoms): 12 to 429 s each on 4 vCPUs (AMD EPYC, Intel Xeon).", "vibrations by B3LYP-D4 in C-PCM water, in PySCF, 4 runs (2 to 14 atoms): 7 to 440 s each on 4 vCPUs (AMD EPYC, Intel Xeon).", "vibrations by B3LYP-D4 in C-PCM water, in PySCF (19 atoms): 385 s on 16 vCPUs (AMD EPYC).", "search by a learned potential (OrbMol-v2) plus a model of solvation, 3 runs (2 to 8 atoms): 11 to 142 s each on 4 vCPUs (AMD EPYC, Intel Xeon).", "def2-TZVPD single points in PySCF, in four functionals in SMD water, and in ωB97M-V also in C-PCM and a vacuum, 5 runs (2 to 19 atoms): 11 to 246 s each on 4 vCPUs (AMD EPYC)."]}